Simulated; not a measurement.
{"formula": "AgRhSe2", "space_group": "C2/m", "property": "effective masses", "method": {"name": "r²SCAN without spin–orbit coupling or phonons, as the bare bands' conductivity masses, averaged over each edge's carriers at 300 K", "program": "The DFT code and BoltzTraP2 26.3.1", "known_error": "We have no test on the edges of a gap that may lie between d levels, whose masses depend strongly on the functional."}, "notes": ["A carrier's mass is the harmonic mean over directions.", "The distance to the next band is the least at one k-point, among the states within 0.1 eV of the edge.", "Coordinates of k are in the reciprocal axes of the conventional cell.", "The remaining notes are on the crystal's structure and ground state.", "r²SCAN puts Cu's and Ag's filled d levels too high, so such a compound's gap is typically 0.6 to 1.1 eV too narrow, and can close."], "caution": "Some of these results are doubtful; see the notes after them.", "values": {"electron_mass_mₑ": 0.23, "electron_masses_by_direction_mₑ": {"at 17° from a": 0.22, "at 17° from the normal to the ab plane": 0.24, "along b": 0.25}, "electron_density_of_states_mass_mₑ": 0.48, "effective_density_of_conduction_states_at_300_K_per_cm3": 8.4e+18, "conduction_bottom_at": "near k = (0.39, 0, −0.41)", "distance_to_the_next_conduction_band_eV": 0.87, "hole_mass_mₑ": 0.86, "hole_masses_by_direction_mₑ": {"at 8° from a": 0.67, "along b": 0.74, "at 8° from the normal to the ab plane": 1.6}, "hole_density_of_states_mass_mₑ": 1.8, "effective_density_of_valence_states_at_300_K_per_cm3": 6e+19, "valence_top_at": "near k = (0.01, 0, −0.26)", "distance_to_the_next_valence_band_eV": 0.17}, "structure": {"cell": {"a": 13.888, "b": 3.734, "c": 6.476, "beta": 98.09}, "sites": [["Ag", "4i", 0.0191, 0, 0.2702], ["Rh", "4i", 0.2478, 0, 0.2482], ["Se", "4i", 0.16, 0, 0.8828], ["Se", "4i", 0.3451, 0, 0.6007]], "relaxed_in": "r²SCAN", "starting_structure": "a calculated one from the Alexandria database"}, "ground_state": {"method": "r²SCAN", "program": "dft", "energy_above_hull_meV_per_atom": 37, "magnetic_order": "none"}, "notes_on_the_results": {"notes": ["HSE06 puts the valence top at Γ, so the holes' masses may differ from these.", "The gap of these bands, 0.29 eV, is well under HSE06's with spin–orbit coupling, 0.73, but HSE06 can overstate the gaps of such compounds, so either may be the nearer."]}, "run_times": {"this_property": ["r²SCAN single point with band energies, 2 runs (8 atoms, 162 k-points): 17 s (bands at 1 k-point) and 30 s (bands at 104 k-points) on 4 vCPUs (Intel Xeon).", "r²SCAN single point with band energies, 4 runs (8 atoms, 162 k-points): from 8 s (bands at 292 k-points) to 16 s (bands at 320 k-points) on 16 vCPUs (Intel Xeon), summing to 51 s.", "BoltzTraP2, band interpolation and Boltzmann transport (8 atoms, 4 bands, 613 irreducible k-points): 8 s on 4 vCPUs (Intel Xeon).", "Together these used 17 vCPU-minutes."]}}